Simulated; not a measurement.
{"step": "CH3CH* → CH2CH* + H*", "face": "θ-CuAl₂(001)", "about": "Part of a network of reactions for the thermal atomic layer deposition of CuAl2 on itself. The slab was cut from the crystal at rev-vdW-DF2's lattice (a = 6.044, c = 4.870 Å), and is 7.1 Å thick, with its lowest 55% of atoms held and Al outermost. In rev-vdW-DF2 it had the lowest surface energy of 29 endings of 9 low-index faces that aren't polar, each in its smallest cell, at chemical potentials midway between those of the film's equilibria with its two neighbouring solids. In rev-vdW-DF2's tests of this slab with Cl, CO and an adatom, a finer k-mesh than the energies' moved an energy of adsorption by up to 0.07 eV (5.8%), a wider cell (where the site was the same) by 0.02 eV (1.8%), and more held layers by 0.10 eV (8.0%), where the percentages are of those energies' mean size. The film is taken to be this form of the crystal, though it may grow in another, or be amorphous.", "method": "Plane-wave PAW DFT in our DFT code. rev-vdW-DF2 made the structures and vibrations, from starts that learned potentials proposed, and r²SCAN+rVV10, optB88-vdW and RPBE are single points on those structures. optB88-vdW is close kin to rev-vdW-DF2, so their agreement shows little, and RPBE has no dispersion, so it binds large fragments too weakly. A star marks what is adsorbed. Each fragment is alone in its cell on a clean face, where a film that grows is crowded and rough. Energies are electronic, with no zero-point energy unless they say so. The slab is Al64Cu24, with its lowest 48 atoms held, in a cell of 1.46 nm² by 25 Å, with a dipole correction. Its k-mesh is 3×3 for structures and 3×3 for energies, which are extrapolated from a Gaussian smearing of 0.2 eV. Each energy had a search for lower electronic states. rev-vdW-DF2's also tested for a magnet, and the other methods have spin only where it found one. Wavenumbers are with the slab held still, so by the reduced mass the stretch of a bond to one of its atoms is too low, by up to about half where that atom is much the lighter. Reactants and products are each at their lowest found, and apart, from runs that aren't among those timed here. Atoms count as bonded within 1.22 times the sum of their covalent radii plus 0.1 Å, and hollows of different stacking aren't told apart.", "search": "The learned potential PET-MAD began 18 scans and 40 guesses with the bonds half made, and refined the lowest, which it also tried at 24 other places. Another learned potential climbed from 32 copies of the lowest tops. DFT tried 2 of the lowest paths, and a lower one may exist. Moves between sites and conformers are taken to be faster than the step. One calculator jumped between all these structures, which is the likely cause of any warning on its trajectory's energy.", "known_errors": ["Against 15 barriers of small molecules on Ru, Rh, Ir and NiAl, derived from measurements (three are those of functionals that match molecular beams, one of them RPBE), the mean absolute error was 0.41 eV (46% of the mean size) in rev-vdW-DF2, 0.50 (55%) in r²SCAN+rVV10, 0.35 (39%) in optB88-vdW and 0.16 (18%) in RPBE. On average rev-vdW-DF2 put the 7 from the gas 0.56 eV (77%) too low, the 5 splittings on the surface 0.29 eV (31%) too low and the 3 recombinations 0.28 eV (22%) too high. In rev-vdW-DF2, 29 differences between them of over 0.2 eV (0.87 on average) were 58% off, and 86% had the right sign. So rev-vdW-DF2 missed our pass mark (0.2 eV and 25%, with differences under 50% off and 85% right in sign). RPBE met it. Trends between faces are barely tested. No measured case had a halogen, a precursor or a large ligand, or was on Mo or a silicide.", "A random 162 steps were searched again on PET-MAD alone, about three times as hard and from another seed. In rev-vdW-DF2 its top was over 0.1 eV lower (about 14% of a typical barrier) in 24, and that much higher in 11. Only 10 of the lower ones were converged saddles that lead to the products, and those were at most 0.5 eV lower.", "As a test of the program alone, VASP made r²SCAN+rVV10 single points on the same structures for 1099 steps of smaller fragments without spin. Its barriers differed from our DFT code's by a mean 0.004 eV (0.6% of their mean size), and by at most 0.03."], "outcome": "The top is a saddle that was converged on DFT's forces, with a negative curvature along its mode. DFT relaxations from its two sides gave the structures before and after it. Those could stop at 0.05 eV/Å, so either may be a shelf and no true minimum.", "top_above_the_reactants_eV": {"rev-vdW-DF2": 1.4, "r²SCAN+rVV10": 1.41, "optB88-vdW": 1.47, "RPBE": 1.56, "range": "0.16 eV, 11% of their mean size (0.07 eV without RPBE)"}, "reaction_energy_eV": {"rev-vdW-DF2": 0.22, "r²SCAN+rVV10": 0.34, "optB88-vdW": 0.13, "RPBE": 0.29, "range": "0.21 eV, 86% of their mean size (0.21 eV without RPBE)", "signs": "agree"}, "rates": {"about": "By transition-state theory, at kT/h over the highest in free energy of the top and the two sides, with no tunnelling, diffusion or count of equivalent paths. Where two fragments meet, a constant is per site, and is to be multiplied by both coverages. The adsorbate's atoms vibrate harmonically on a rigid slab, with imaginary modes and those under 50 cm⁻¹ raised to that, which understates the entropy of what is loosely bound.", "°C": [200, 300, 400], "forward": {"rev-vdW-DF2_zero_point_change_to_the_top_eV": -0.17, "rev-vdW-DF2_prefactor_over_the_top_at_300_°C_per_s": "1.3e+12", "log10_rate_constant_per_s": {"rev-vdW-DF2": [-1.1, 1.3, 2.9], "r²SCAN+rVV10": [-1.2, 1.2, 2.8], "optB88-vdW": [-1.8, 0.7, 2.4], "RPBE": [-2.8, -0.2, 1.7], "range": [1.7, 1.5, 1.2], "range_without_RPBE": [0.7, 0.6, 0.5]}}, "backward": {"rev-vdW-DF2_zero_point_change_to_the_top_eV": -0.02, "rev-vdW-DF2_prefactor_over_the_top_at_300_°C_per_s": "5.8e+12", "log10_rate_constant_per_s": {"rev-vdW-DF2": [0.3, 2.5, 4.1], "r²SCAN+rVV10": [1.6, 3.6, 5.0], "optB88-vdW": [-1.3, 1.2, 2.9], "RPBE": [-0.6, 1.7, 3.4], "range": [2.9, 2.4, 2.1], "range_without_RPBE": [2.9, 2.4, 2.1]}}}, "in_rev-vdW-DF2": {"apart": {"CH3CH*": "C to 2 Al", "CH2CH*": "C to 2 Al; C to 1 Al", "H*": "H to 1 Al"}, "along_the_path": {"before": {"eV_against_the_top_on_the_structures_mesh": -1.41, "parting_C3–H4_Å": 1.11, "bonded": "C to 2 Al"}, "top": {"eV_against_the_top_on_the_structures_mesh": 0.0, "parting_C3–H4_Å": 1.59, "bonded": "C to 2 Al; C to 1 Al; H to 1 Al and 1 Cu"}, "after": {"eV_against_the_top_on_the_structures_mesh": -0.8, "parting_C3–H4_Å": 2.87, "bonded": "C to 2 Al; C to 1 Al; H to 1 Al and 1 Cu"}}, "at_the_top": {"bonds_to_the_slab_Å": {"C1–Al(s)": [2.0, 2.01], "C3–Al(s)": [2.21], "H4–Al(s)": [1.75], "H4–Cu(s)": [1.84]}, "own_bonds_Å": {"C1–H2": 1.1, "C1–C3": 1.52, "C3–H5": 1.11, "C3–H6": 1.1}, "bader_charge_e": "not given, as its basins were doubtful", "work_function_eV": {"clean": 4.06, "with_it": 3.98}, "d_band_centre_of_the_bonded_atoms_when_clean_eV": -3.8, "largest_move_of_a_slab_atom_Å": 0.31, "wavenumbers_cm-1": "1145i 215 260 361 448 480 642 703 794 950 972 1028 1105 1349 1436 2840 2934 2942", "structure_Å": "C1 0.00 0.00 1.41; H2 -0.55 0.50 2.23; C3 1.12 -0.91 1.87; H4 2.12 -0.51 0.70; H5 0.79 -1.88 2.31; H6 1.84 -0.47 2.58; Al(s) -1.22 -0.85 0.06; Al(s) 0.77 1.31 0.11; Al(s) 1.77 -2.13 0.15; Cu(s) 2.75 0.09 -0.92"}}, "run_times": ["a search for a fragment's poses with the learned potential PET-MAD (94 atoms): 129 s on 16 vCPUs (AMD EPYC).", "a search for a step's saddles with the learned potential PET-MAD (94 atoms): 980 s on 16 vCPUs (AMD EPYC).", "rev-vdW-DF2 search for a saddle and its ends in our DFT code, with the learned potential PET-MAD choosing the steps (94 atoms): 1,428 s on 16 vCPUs (AMD EPYC).", "rev-vdW-DF2 relaxation of a slab in our DFT code (88 atoms): 45 s on 16 vCPUs (AMD EPYC).", "rev-vdW-DF2 single point on a slab in our DFT code, with a search for lower electronic states, 3 runs (88 to 94 atoms): 29 to 320 s each on 16 vCPUs (AMD EPYC).", "r²SCAN+rVV10 single point on a slab in our DFT code, with a search for lower electronic states, 2 runs (88 to 94 atoms): 112 to 194 s each on 16 vCPUs (AMD EPYC).", "optB88-vdW single point on a slab in our DFT code, with a search for lower electronic states, 2 runs (88 to 94 atoms): 32 to 65 s each on 16 vCPUs (AMD EPYC).", "RPBE single point on a slab in our DFT code, with a search for lower electronic states, 2 runs (88 to 94 atoms): 34 to 55 s each on 16 vCPUs (AMD EPYC).", "searches for saddles and their ends with a learned potential, and not DFT (94 atoms): 21 s on one shared H100.", "rev-vdW-DF2 force constants of an adsorbate by finite differences in our DFT code (94 atoms): 1,169 s on 16 vCPUs (AMD EPYC)."]}